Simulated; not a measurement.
{"step": "Me-amd* → CH3NC(CH2)NCH3* + H*", "abbreviations": {"Me-amd": "N,N'-dimethylacetamidinate, C4H9N2"}, "face": "CoSi₂(111)", "about": "Part of a network of reactions for the thermal atomic layer deposition of CoSi2 on itself. The slab was cut from the crystal at rev-vdW-DF2's lattice (a = 5.349 Å), and is 10.7 Å thick, with its lowest 50% of atoms held and Si outermost. In rev-vdW-DF2 it had the lowest surface energy of 18 endings of 9 low-index faces that aren't polar, each in its smallest cell, at chemical potentials midway between those of the film's equilibria with its two neighbouring solids. In rev-vdW-DF2's tests of this slab with Cl, CO and an adatom, a finer k-mesh than the energies' moved an energy of adsorption by up to 0.02 eV (1.6%), a wider cell (where the site was the same) by 0.01 eV (1.2%), and more held layers by 0.09 eV (7.5%), where the percentages are of those energies' mean size.", "method": "Plane-wave PAW DFT in our DFT code. rev-vdW-DF2 made the structures and vibrations, from starts that learned potentials proposed, and r²SCAN+rVV10, optB88-vdW and RPBE are single points on those structures. optB88-vdW is close kin to rev-vdW-DF2, so their agreement shows little, and RPBE has no dispersion, so it binds large fragments too weakly. A star marks what is adsorbed. Each fragment is alone in its cell on a clean face, where a film that grows is crowded and rough. Energies are electronic, with no zero-point energy unless they say so. The slab is Co36Si72, with its lowest 54 atoms held, in a cell of 1.12 nm² by 27.5 Å, with a dipole correction. Its k-mesh is 2×2 shifted for structures and 3×3 shifted for energies, which are extrapolated from a Gaussian smearing of 0.2 eV. Each energy had a search for lower electronic states. rev-vdW-DF2's also tested for a magnet, and the other methods have spin only where it found one. Wavenumbers are with the slab held still, so by the reduced mass the stretch of a bond to one of its atoms is too low, by up to about half where that atom is much the lighter. Reactants and products are each at their lowest found, and apart, from runs that aren't among those timed here. Atoms count as bonded within 1.22 times the sum of their covalent radii plus 0.1 Å, and hollows of different stacking aren't told apart.", "search": "The learned potential PET-MAD began 18 scans and 40 guesses with the bonds half made, and refined the lowest, which it also tried at 24 other places. Another learned potential climbed from 32 copies of the lowest tops. DFT tried 2 of the lowest paths, and a lower one may exist. Moves between sites and conformers are taken to be faster than the step. One calculator jumped between all these structures, which is the likely cause of any warning on its trajectory's energy.", "known_errors": ["Against 15 barriers of small molecules on Ru, Rh, Ir and NiAl, derived from measurements (three are those of functionals that match molecular beams, one of them RPBE), the mean absolute error was 0.41 eV (46% of the mean size) in rev-vdW-DF2, 0.50 (55%) in r²SCAN+rVV10, 0.35 (39%) in optB88-vdW and 0.16 (18%) in RPBE. On average rev-vdW-DF2 put the 7 from the gas 0.56 eV (77%) too low, the 5 splittings on the surface 0.29 eV (31%) too low and the 3 recombinations 0.28 eV (22%) too high. In rev-vdW-DF2, 29 differences between them of over 0.2 eV (0.87 on average) were 58% off, and 86% had the right sign. So rev-vdW-DF2 missed our pass mark (0.2 eV and 25%, with differences under 50% off and 85% right in sign). RPBE met it. Trends between faces are barely tested. No measured case had a halogen, a precursor or a large ligand, or was on Mo or a silicide.", "A random 162 steps were searched again on PET-MAD alone, about three times as hard and from another seed. In rev-vdW-DF2 its top was over 0.1 eV lower (about 14% of a typical barrier) in 24, and that much higher in 11. Only 10 of the lower ones were converged saddles that lead to the products, and those were at most 0.5 eV lower.", "As a test of the program alone, VASP made r²SCAN+rVV10 single points on the same structures for 1099 steps of smaller fragments without spin. Its barriers differed from our DFT code's by a mean 0.004 eV (0.6% of their mean size), and by at most 0.03."], "outcome": "The top is a saddle that was converged on DFT's forces, with a negative curvature along its mode. DFT relaxations from its two sides gave the structures before and after it. Those could stop at 0.05 eV/Å, so either may be a shelf and no true minimum.", "top_above_the_reactants_eV": {"rev-vdW-DF2": 0.87, "r²SCAN+rVV10": 0.85, "optB88-vdW": 0.95, "RPBE": 1.18, "range": "0.33 eV, 34% of their mean size (0.10 eV without RPBE)"}, "reaction_energy_eV": {"rev-vdW-DF2": 0.24, "r²SCAN+rVV10": 0.18, "optB88-vdW": 0.26, "RPBE": 0.51, "range": "0.33 eV, 111% of their mean size (0.08 eV without RPBE)", "signs": "agree"}, "rates": {"about": "By transition-state theory, at kT/h over the highest in free energy of the top and the two sides, with no tunnelling, diffusion or count of equivalent paths. Where two fragments meet, a constant is per site, and is to be multiplied by both coverages. The adsorbate's atoms vibrate harmonically on a rigid slab, with imaginary modes and those under 50 cm⁻¹ raised to that, which understates the entropy of what is loosely bound.", "°C": [200, 300, 400], "forward": {"rev-vdW-DF2_zero_point_change_to_the_top_eV": -0.21, "rev-vdW-DF2_prefactor_over_the_top_at_300_°C_per_s": "6.8e+11", "log10_rate_constant_per_s": {"rev-vdW-DF2": [4.7, 6.0, 6.9], "r²SCAN+rVV10": [4.9, 6.2, 7.1], "optB88-vdW": [3.8, 5.3, 6.3], "RPBE": [1.4, 3.2, 4.6], "range": [3.5, 3.0, 2.5], "range_without_RPBE": [1.1, 0.9, 0.8]}}, "backward": {"rev-vdW-DF2_zero_point_change_to_the_top_eV": -0.06, "rev-vdW-DF2_prefactor_over_the_top_at_300_°C_per_s": "5.2e+12", "log10_rate_constant_per_s": {"rev-vdW-DF2": [6.6, 7.7, 8.5], "r²SCAN+rVV10": [6.2, 7.3, 8.2], "optB88-vdW": [6.0, 7.2, 8.0], "RPBE": [6.1, 7.3, 8.1], "range": [0.6, 0.5, 0.5], "range_without_RPBE": [0.6, 0.5, 0.5]}}}, "in_rev-vdW-DF2": {"apart": {"Me-amd*": "N to 1 Co; N to 1 Si", "CH3NC(CH2)NCH3*": "N to 1 Si; N to 1 Co and 1 Si", "H*": "H to 1 Co and 1 Si"}, "along_the_path": {"before": {"eV_against_the_top_on_the_structures_mesh": -0.84, "parting_C7–H8_Å": 1.1, "bonded": "N to 1 Si; N to 1 Co and 1 Si"}, "top": {"eV_against_the_top_on_the_structures_mesh": 0.0, "parting_C7–H8_Å": 1.53, "bonded": "N to 1 Si; N to 1 Co and 1 Si"}, "after": {"eV_against_the_top_on_the_structures_mesh": -0.55, "parting_C7–H8_Å": 2.63, "bonded": "N to 1 Si; H to 1 Co and 1 Si; N to 1 Co and 1 Si"}}, "at_the_top": {"bonds_to_the_slab_Å": {"N5–Si(s)": [1.84], "N11–Si(s)": [1.86], "N11–Co(s)": [2.08]}, "own_bonds_Å": {"C1–N5": 1.47, "N5–C6": 1.35, "C6–C7": 1.4, "C6–N11": 1.44, "N11–C12": 1.49}, "bader_charge_e": -1.15, "bader_charges_e": {"C1": 0.32, "N5": -1.37, "C6": 0.78, "C7": -0.08, "N11": -1.31, "C12": 0.29}, "work_function_eV": {"clean": 5.15, "with_it": 4.01}, "d_band_centre_of_the_bonded_atoms_when_clean_eV": -1.26, "largest_move_of_a_slab_atom_Å": 0.13, "wavenumbers_cm-1": "1170i 97 134 161 181 197 245 253 266 277 301 358 366 472 556 618 676 840 869 899 953 1009 1046 1080 1088 1103 1142 1158 1272 1362 1396 1411 1418 1427 1436 1449 1497 2922 2924 2987 2988 3015 3017 3043 3125", "structure_Å": "C1 0.00 0.00 2.65; H2 0.35 0.06 3.69; H3 -0.27 -1.04 2.42; H4 -0.90 0.62 2.52; N5 1.09 0.40 1.75; C6 1.70 1.59 1.94; C7 1.12 2.73 2.48; H8 0.84 3.39 1.13; H9 0.16 2.66 2.99; H10 1.77 3.53 2.83; N11 2.97 1.76 1.28; C12 4.06 1.61 2.28; H13 4.07 0.59 2.67; H14 3.92 2.32 3.11; H15 5.03 1.82 1.80; Si(s) 1.19 -0.29 0.04; Co(s) 3.11 0.81 -0.56; Si(s) 3.12 3.08 -0.01"}}, "run_times": ["a search for a fragment's poses with the learned potential PET-MAD (123 atoms): 1,601 s on 16 vCPUs (AMD EPYC).", "a search for a step's saddles with the learned potential PET-MAD (123 atoms): 2,169 s on 16 vCPUs (AMD EPYC).", "rev-vdW-DF2 search for a saddle and its ends in our DFT code, with the learned potential PET-MAD choosing the steps (123 atoms): 541 s on 16 vCPUs (AMD EPYC).", "rev-vdW-DF2 relaxation of a slab in our DFT code (108 atoms): 32 s on 16 vCPUs (AMD EPYC).", "rev-vdW-DF2 single point on a slab in our DFT code, with a search for lower electronic states, 3 runs (108 to 123 atoms): 19 to 262 s each on 16 vCPUs (AMD EPYC).", "r²SCAN+rVV10 single point on a slab in our DFT code, with a search for lower electronic states, 2 runs (108 to 123 atoms): 115 to 219 s each on 16 vCPUs (AMD EPYC).", "optB88-vdW single point on a slab in our DFT code, with a search for lower electronic states, 2 runs (108 to 123 atoms): 45 to 88 s each on 16 vCPUs (AMD EPYC).", "RPBE single point on a slab in our DFT code, with a search for lower electronic states, 2 runs (108 to 123 atoms): 34 to 69 s each on 16 vCPUs (AMD EPYC).", "searches for saddles and their ends with a learned potential, and not DFT (123 atoms): 22 s on one shared H100.", "rev-vdW-DF2 force constants of an adsorbate by finite differences in our DFT code, 3 runs (123 atoms): 485 to 658 s each on 16 vCPUs (AMD EPYC)."]}